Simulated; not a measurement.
{"material": "amorphous SiO₂/largely crystalline HfO₂ with an oxide layer of 50% Ge and 50% Tl", "family": "dipole layers between amorphous silica and largely crystalline hafnia", "design": {"dopant": "Tl", "codopant": "Ge", "share": 50}, "added_cations_1e14_per_cm2": {"Ge": 3.63, "Tl": 3.63}, "method": "Learned potentials made this structure. NEP89 quenched the two films, and PET-MAD relaxed them, and then, with every mass set to 25 u, melted the middle of the stack at 5000 K, held it at 3200 K for 4.5 ps, cooled it to 1400 K in 9 ps and then to 100 K, and relaxed it. r²SCAN at 500 eV (PAW, Γ point, dipole correction) then relaxed it for up to 12 steps, towards 0.12 eV/Å. Atoms tagged 0 stayed where the potentials put them, and those tagged 2 moved as one body. The undoped stacks' and crystalline oxides' values were calculated beforehand in the DFT code, with the same PAW files. A threshold shift is the vacuum step of a blank, which is the same stack with a layer of HfO₂, less this stack's.", "check_against_measurements": "This method missed its check: for six elements, differences between mean shifts were 0.32 V off, where 0.25 was allowed and predicting no change gives 0.44. That supports a large change's direction, and not its size. The other quantities are unchecked. No measured shift was compared for Ge. No measured shift was compared for Tl.", "limits": "There is no silicon channel, gate metal or fixed charge, and the layer was put at the interface by hand. The potentials have no explicit long-range electrostatics. PET-MAD's energies favour large dipoles more than r²SCAN's do, so it probably exaggerates differences between layers. The slab's free faces can set its gap. The melt's height is fixed by an assumed volume for each oxide, which the added thickness mostly repeats.", "note": "This is one small glass. Its step scatters from glass to glass by 0.6 to 1.2 V, depending on the layer, so only the mean of many is a prediction. A state's shares are as the DFT code divides it among the atoms, and another division would give other shares.", "zero_of_the_shifts": "The blank only adds HfO₂ to HfO₂, which should shift nothing, yet its vacuum step lies 0.26 ± 0.05 V from that of the stack with no layer, for an unknown cause. So the zero of these shifts is unsure by about that much, and those from the blank were mostly more negative than the measured ones.", "threshold_shift_of_all_cells_V": {"mean": -0.809, "standard_error": 0.084, "cells": 128, "mean_from_the_stack_with_no_layer": -0.544}, "r2SCAN": {"vacuum_step_hafnia_less_silica_eV": -1.456, "slab_gap_eV": 3.649, "highest_filled_state_shares": {"O": 0.87, "Si": 0.05, "Hf": 0.0, "Tl": 0.09, "Ge": 0.0}, "lowest_empty_state_shares": {"O": 0.4, "Si": 0.01, "Hf": 0.19, "Tl": 0.39, "Ge": 0.01}, "threshold_shift_V": 0.311, "largest_force_left_eV_per_angstrom": 0.166, "dopants": {"Ge": {"effective_coordination_number": 4.31, "oxygen_bond_angstrom": 1.784, "share_of_its_oxygens_on_Si": 0.35, "share_of_its_oxygens_on_Hf": 0.59}, "Tl": {"effective_coordination_number": 3.59, "oxygen_bond_angstrom": 2.654, "share_of_its_oxygens_on_Si": 0.36, "share_of_its_oxygens_on_Hf": 0.71}}, "Si_O_Si_bridges": 44, "oxygens_on_one_Si": 8, "O_O_bonds": 0}, "structure_from_the_learned_potentials": {"cell_angstrom": [10.5, 10.5, 29.0], "elements": "O O O O O O O O O Si O O Si Si O Si Si Si O O O O O O O Si O O O O O Si O O O O O O O O O O Si Si Si O Si O O O Si O O O Si Si O O Si Si Si O Si O Si Si O O Si O Si Si O Hf O O Hf Hf Hf O O Hf Hf O O O O Hf O O O O Hf Hf Hf Hf Hf O O O O Hf Hf O O O Hf O Hf O O O Hf Hf O O Hf O O Hf O Hf O O O Hf Hf O O O O O O Hf O O O O O O O O O O O O Tl O Ge O Tl O Ge O O O Ge Ge Tl Tl O O", "tags": "011011101101010001010010001001110010000111001101111111010001000001001111211122121221111211221111112221122222122211212222221212211111221222121111111111111111111111", "positions_angstrom": [[2.528, 2.356, 7.73], [2.391, 8.205, 11.041], [9.75, 0.648, 10.322], [9.384, 2.866, 5.457], [2.323, 4.359, 11.407], [1.14, 2.152, 12.642], [0.45, 8.731, 12.756], [5.701, 1.542, 8.115], [5.028, 1.954, 10.645], [2.452, 8.651, 9.445], [9.777, 0.232, 5.727], [10.245, 3.724, 11.311], [1.121, 2.605, 8.504], [8.3, 1.15, 10.836], [4.651, 5.591, 5.187], [5.046, 5.304, 8.342], [5.757, 1.38, 6.502], [10.332, 9.874, 9.511], [10.267, 6.33, 7.543], [5.762, 0.814, 12.87], [6.161, 8.542, 7.845], [0.676, 4.146, 8.347], [8.192, 3.08, 14.577], [8.3, 8.687, 6.175], [2.06, 7.514, 8.328], [2.782, 2.344, 6.111], [2.514, 10.403, 12.567], [6.246, 7.569, 5.402], [6.214, 5.723, 7.31], [10.113, 8.475, 10.29], [1.442, 9.924, 9.255], [9.47, 5.104, 11.268], [2.756, 3.814, 5.424], [6.211, 10.37, 6.028], [7.518, 2.184, 9.857], [10.495, 1.789, 7.663], [9.468, 9.701, 8.181], [2.093, 6.323, 6.018], [4.251, 1.66, 5.889], [3.996, 9.066, 9.193], [1.396, 2.236, 10.03], [6.134, 8.262, 10.625], [6.706, 8.83, 6.348], [8.045, 3.649, 6.044], [2.068, 8.856, 12.509], [3.644, 2.309, 12.862], [3.29, 5.213, 6.006], [4.818, 6.977, 15.268], [8.47, 1.9, 12.264], [4.826, 6.604, 9.266], [2.402, 1.37, 13.26], [5.613, 4.025, 9.179], [7.474, 10.303, 11.108], [8.382, 8.06, 12.151], [1.117, 7.121, 7.057], [5.101, 2.123, 12.252], [1.428, 1.684, 5.463], [7.371, 4.934, 5.215], [9.78, 4.975, 8.309], [1.284, 3.202, 11.354], [6.162, 5.963, 5.704], [6.855, 2.518, 6.067], [9.676, 9.382, 6.611], [8.59, 4.231, 7.484], [10.389, 1.69, 6.031], [5.346, 8.158, 9.205], [3.717, 4.89, 7.536], [0.492, 8.458, 6.365], [7.045, 8.91, 11.801], [9.113, 5.398, 9.718], [5.953, 2.454, 9.416], [9.933, 7.905, 11.779], [3.5, 9.101, 23.813], [3.591, 1.617, 16.304], [8.159, 4.883, 12.203], [3.046, 3.388, 16.826], [1.751, 2.7, 23.382], [1.752, 7.95, 23.38], [6.186, 6.496, 16.584], [7.003, 6.66, 23.749], [4.572, 9.902, 15.193], [3.5, 5.286, 22.282], [5.252, 7.949, 23.381], [2.82, 8.053, 13.7], [2.759, 8.56, 16.615], [6.366, 8.935, 13.285], [6.925, 5.506, 20.213], [0.005, 0.036, 22.282], [5.169, 8.022, 17.967], [6.84, 4.583, 16.323], [10.499, 3.851, 23.806], [5.25, 9.416, 21.993], [1.814, 1.383, 19.648], [5.306, 1.612, 19.6], [5.116, 6.766, 19.71], [6.935, 9.322, 18.167], [6.925, 2.515, 16.105], [7.191, 7.986, 19.609], [0.002, 6.662, 23.749], [3.503, 1.411, 23.755], [1.752, 4.165, 21.991], [8.874, 6.755, 19.676], [3.6, 9.39, 18.285], [8.754, 9.42, 21.989], [1.754, 1.438, 21.801], [8.755, 6.691, 21.794], [8.751, 2.698, 23.375], [0.002, 9.103, 23.806], [8.59, 1.345, 19.476], [6.999, 3.849, 23.802], [5.248, 1.437, 21.795], [7.003, 1.41, 23.746], [7.022, 4.195, 18.594], [1.629, 6.678, 19.694], [5.251, 6.688, 21.797], [5.695, 2.65, 17.856], [5.25, 2.699, 23.376], [8.751, 4.168, 21.987], [8.757, 1.44, 21.793], [0.001, 5.285, 22.28], [1.754, 6.687, 21.797], [7.002, 0.033, 22.28], [10.483, 0.63, 20.037], [3.502, 3.852, 23.808], [5.228, 0.126, 18.03], [7.0, 5.285, 22.28], [3.502, 0.034, 22.286], [5.412, 5.501, 18.188], [5.197, 2.049, 15.276], [0.031, 7.811, 19.072], [3.522, 5.534, 20.19], [3.528, 2.802, 19.526], [1.754, 9.414, 21.989], [8.753, 7.952, 23.377], [6.931, 0.211, 20.042], [3.501, 6.66, 23.752], [0.002, 1.41, 23.752], [5.249, 4.166, 21.986], [3.558, 0.228, 20.117], [7.002, 9.101, 23.806], [7.022, 2.735, 20.022], [1.1, 3.035, 18.815], [8.35, 2.64, 17.797], [8.503, 5.558, 18.166], [8.592, 10.416, 18.078], [7.274, 0.447, 15.386], [10.236, 4.351, 16.749], [2.46, 0.582, 17.809], [6.042, 10.368, 14.299], [3.238, 8.019, 19.663], [9.722, 0.887, 14.37], [1.984, 5.535, 18.104], [7.734, 3.368, 12.938], [10.312, 6.348, 11.865], [10.493, 5.533, 20.241], [2.294, 1.245, 14.862], [2.611, 3.936, 18.434], [3.722, 8.315, 15.186], [10.272, 8.91, 16.812], [4.073, 5.648, 12.167], [7.483, 7.995, 16.734], [6.006, 3.417, 12.635]]}, "structure_after_r2SCAN": {"cell_angstrom": [10.5, 10.5, 29.0], "elements": "O O O O O O O O O Si O O Si Si O Si Si Si O O O O O O O Si O O O O O Si O O O O O O O O O O Si Si Si O Si O O O Si O O O Si Si O O Si Si Si O Si O Si Si O O Si O Si Si O Hf O O Hf Hf Hf O O Hf Hf O O O O Hf O O O O Hf Hf Hf Hf Hf O O O O Hf Hf O O O Hf O Hf O O O Hf Hf O O Hf O O Hf O Hf O O O Hf Hf O O O O O O Hf O O O O O O O O O O O O Tl O Ge O Tl O Ge O O O Ge Ge Tl Tl O O", "tags": "011011101101010001010010001001110010000111001101111111010001000001001111211122121221111211221111112221122222122211212222221212211111221222121111111111111111111111", "positions_angstrom": [[2.528, 2.356, 7.73], [2.335, 8.208, 11.017], [9.714, 0.657, 10.31], [9.384, 2.866, 5.457], [2.425, 4.241, 11.471], [1.14, 2.052, 12.646], [0.381, 8.797, 12.731], [5.701, 1.542, 8.115], [4.967, 1.934, 10.628], [2.434, 8.659, 9.438], [9.777, 0.232, 5.727], [10.32, 3.773, 11.415], [1.121, 2.605, 8.504], [8.262, 1.146, 10.826], [4.651, 5.591, 5.187], [5.046, 5.304, 8.342], [5.757, 1.38, 6.502], [10.295, 9.868, 9.527], [10.267, 6.33, 7.543], [5.808, 0.837, 12.864], [6.161, 8.542, 7.845], [0.676, 4.146, 8.347], [7.979, 2.906, 14.59], [8.3, 8.687, 6.175], [2.06, 7.514, 8.328], [2.782, 2.344, 6.111], [2.542, 10.318, 12.702], [6.246, 7.569, 5.402], [6.214, 5.723, 7.31], [10.008, 8.482, 10.304], [1.404, 9.916, 9.267], [9.464, 5.094, 11.314], [2.756, 3.814, 5.424], [6.211, 10.37, 6.028], [7.476, 2.194, 9.867], [10.495, 1.789, 7.663], [9.468, 9.701, 8.181], [2.093, 6.323, 6.018], [4.251, 1.66, 5.889], [3.982, 9.076, 9.195], [1.363, 2.234, 10.034], [6.152, 8.242, 10.576], [6.706, 8.83, 6.348], [8.045, 3.649, 6.044], [2.007, 8.814, 12.496], [3.63, 2.222, 12.923], [3.29, 5.213, 6.006], [4.514, 6.621, 15.214], [8.481, 1.918, 12.235], [4.802, 6.611, 9.243], [2.386, 1.31, 13.359], [5.593, 4.026, 9.186], [7.428, 10.308, 11.101], [8.309, 8.143, 12.252], [1.117, 7.121, 7.057], [5.052, 2.089, 12.238], [1.428, 1.684, 5.463], [7.371, 4.934, 5.215], [9.78, 4.975, 8.309], [1.316, 3.147, 11.398], [6.162, 5.963, 5.704], [6.855, 2.518, 6.067], [9.676, 9.382, 6.611], [8.59, 4.231, 7.484], [10.389, 1.69, 6.031], [5.331, 8.16, 9.189], [3.717, 4.89, 7.536], [0.492, 8.458, 6.365], [6.95, 8.931, 11.806], [9.132, 5.346, 9.746], [5.915, 2.451, 9.423], [9.835, 7.949, 11.806], [2.968, 8.628, 23.755], [3.435, 1.463, 16.557], [8.162, 4.835, 12.262], [2.797, 3.218, 17.06], [1.219, 2.228, 23.325], [1.22, 7.476, 23.322], [5.813, 6.084, 16.563], [6.471, 6.187, 23.691], [4.407, 9.556, 15.178], [2.968, 4.812, 22.224], [4.72, 7.476, 23.323], [2.674, 7.829, 13.588], [2.417, 8.268, 16.456], [6.115, 8.92, 13.19], [6.4, 5.038, 20.169], [-0.527, -0.437, 22.224], [4.685, 7.652, 17.921], [6.366, 4.165, 16.284], [9.967, 3.378, 23.748], [4.718, 8.943, 21.935], [1.365, 1.032, 19.583], [4.824, 1.171, 19.603], [4.648, 6.398, 19.632], [6.4, 8.926, 18.21], [6.747, 2.146, 16.035], [6.56, 7.519, 19.637], [-0.53, 6.189, 23.691], [2.971, 0.938, 23.697], [1.22, 3.692, 21.933], [8.309, 6.318, 19.629], [3.08, 9.0, 18.21], [8.222, 8.947, 21.931], [1.222, 0.965, 21.743], [8.223, 6.218, 21.737], [8.219, 2.226, 23.318], [-0.53, 8.63, 23.749], [8.114, 0.914, 19.445], [6.467, 3.376, 23.744], [4.716, 0.964, 21.737], [6.471, 0.937, 23.688], [6.511, 3.76, 18.543], [0.992, 6.374, 19.618], [4.719, 6.215, 21.74], [5.229, 2.196, 17.778], [4.718, 2.226, 23.318], [8.219, 3.695, 21.93], [8.225, 0.967, 21.735], [-0.531, 4.812, 22.223], [1.222, 6.214, 21.74], [6.47, -0.44, 22.222], [10.005, 0.271, 19.954], [2.97, 3.379, 23.751], [4.711, -0.265, 17.995], [6.469, 4.812, 22.223], [2.97, -0.439, 22.228], [4.936, 5.124, 18.138], [5.001, 1.526, 15.272], [-0.598, 7.454, 19.047], [2.975, 4.945, 20.024], [3.146, 2.326, 19.597], [1.222, 8.94, 21.931], [8.221, 7.479, 23.319], [6.434, -0.258, 20.02], [2.969, 6.187, 23.695], [-0.53, 0.937, 23.695], [4.717, 3.693, 21.928], [3.026, -0.252, 20.08], [6.47, 8.628, 23.748], [6.523, 2.292, 19.982], [0.778, 2.793, 18.94], [7.924, 2.241, 17.797], [7.946, 5.16, 18.097], [8.069, 9.993, 18.063], [7.159, 0.178, 15.324], [10.059, 3.952, 16.795], [2.052, 0.288, 17.754], [5.765, 10.315, 14.297], [2.742, 7.536, 19.569], [9.7, 0.746, 14.303], [1.398, 5.25, 18.08], [7.66, 3.312, 12.94], [10.221, 6.394, 11.905], [9.933, 5.13, 20.178], [2.227, 1.236, 14.953], [2.296, 3.768, 18.678], [3.504, 8.037, 15.114], [9.508, 8.507, 16.567], [4.122, 5.665, 12.106], [7.08, 7.609, 16.811], [5.946, 3.413, 12.579]]}, "run_times": ["melt and quench of 2 cells with the learned potential PET-MAD, 64 runs (162 atoms): 2,270 to 5,699 s each on 4 vCPUs (AMD EPYC, Intel Xeon).", "r²SCAN relaxation, 128 runs (162 atoms): 89 to 699 s each on 16 vCPUs (AMD EPYC, Intel Xeon).", "HSE06 single point, 4 runs (162 atoms): 408 to 1,136 s each on 16 vCPUs (AMD EPYC, Intel Xeon)."]}